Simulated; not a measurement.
{"formula": "Rb2NiNp3O12", "space_group": "C2/m", "property": "magnetic ground state among collinear orders", "method": {"name": "r²SCAN+U (U = 2.4 eV on Ni and 1 eV on Np)", "program": "dft", "known_error": "On oxides and halides with a U in our tests, it told rightly whether a magnet has a net moment or is an antiferromagnet in 158 of 184, missed measured ordered moments by 0.3 μB on average, and gave an order to 10 of 11 that really have none."}, "notes": ["The moments are spins alone, and a site's is that within a sphere whose radius is about 0.4 of its atom's shortest bond.", "A label such as Np2 counts that element's sites, in the structure's order.", "The values with spin–orbit coupling rest on a further run, with no atom moved and the spins started along c. All the others leave it out. A small change in an actinide's spin doesn't show that the coupling matters little.", "The moments on neptunium are the spins alone, without the orbital moment, which opposes the spin and is usually as large or larger. The real moments on neptunium, and their order, may be quite different, or they may vanish.", "In our tests on oxides, the gap in r²SCAN with a U missed measured ones by 0.5 eV on average, and was about as often too wide as too narrow.", "With spin–orbit coupling a gap in r²SCAN+U is usually too narrow, so it needn't be nearer the real one than the gap without.", "With a U, an order of the d orbitals can distort a crystal far more than it really does."], "caution": "Some of these results are doubtful; see the notes after them.", "structure": {"cell": {"a": 12.379, "b": 7.904, "c": 7.281, "beta": 120.27}, "sites": [["Rb", "4i", 0.3675, 0, 0.6163], ["Ni", "2a", 0, 0, 0], ["Np", "2c", 0, 0, 0.5], ["Np", "4e", 0.25, 0.25, 0], ["O", "4i", 0.0624, 0, 0.3151], ["O", "4i", 0.3213, 0, 0.0598], ["O", "8j", 0.1259, 0.1866, 0.0592], ["O", "8j", 0.1334, 0.1987, 0.6823]], "relaxed_in": "r²SCAN+U (U = 2.4 eV on Ni and 1 eV on Np)", "starting_structure": "a calculated one from the Alexandria database"}, "values": {"magnetic_order": "ferromagnetic", "kind_of_order_is_decided_in_this_method": true, "net_moment_μB_per_formula_unit": 3.0, "magnetisation_T": 0.11, "site_moments_μB": {"Ni": 1.68, "Np2": 0.05, "Np1": 0.93}, "with_spin_orbit": {"sizes_of_spin_moments_μB": {"Ni": 1.67, "Np": {"from": 0.04, "to": 0.88}}, "net_spin_moment_μB_per_formula_unit": 2.95}, "without_it_on_the_same_k_points": {"sizes_of_spin_moments_μB": {"Ni": 1.68, "Np": {"from": 0.05, "to": 0.93}}, "net_spin_moment_μB_per_formula_unit": 3.0}, "list_of_orders": [{"order": "parallel spins", "energy_meV_per_magnetic_atom": 0}, {"order": "spins opposed in none of the Ni–Np1 pairs at 3.64 Å, 1/4 at 6.67 Å and 1/4 of the Ni–Ni pairs at 7.34 Å", "energy_meV_per_magnetic_atom": 1.0}, {"order": "spins opposed in none of the Ni–Np1 pairs at 3.64 Å, half at 6.67 Å and half of the Ni–Ni pairs at 7.34 Å", "energy_meV_per_magnetic_atom": 2.0}, {"order": "spins opposed in all of the Ni–Np1 pairs at 3.64 Å, all at 6.67 Å and none of the Ni–Ni pairs at 7.34 Å", "energy_meV_per_magnetic_atom": 10.8}]}, "ground_state": {"method": "r²SCAN+U", "program": "dft", "energy_above_hull_meV_per_atom": 61}, "notes_on_the_results": {"notes": ["By their coarse meshes of k-points, the list's energies can be several meV off.", "The crystal's relaxation began in space group R-3m with 18 atoms in the primitive cell, and didn't keep that symmetry.", "This is the lowest state found from 11 collinear starts. The list's distances and energies, per magnetic atom, are from rougher runs with fewer k-points, on the structure relaxed from parallel spins. With the full k-points, and relaxed only where that promised a gain, the best other state of short period (spins opposed in none of the Ni–Np1 pairs at 3.64 Å, half at 6.67 Å and half of Ni–Ni at 7.34 Å) lies 2.0 meV per magnetic atom higher. An order that turns over less often, as with two layers up and two down, or unevenly, as with one spin in four, lies closer to parallel spins, at +1.0 meV per magnetic atom with the full k-points, but isn't counted as the best other state. The list leaves out further states, from +3.9 up. The atoms that count as magnetic here are all of the Ni and 1/3 of the Np.", "The electrons with a U may settle in several states, and this is the lowest that a search found in this cell. The orbitals with a U have less symmetry than the starting structure, and the atoms were free to follow. A run that starts from free atoms' orbitals, with high parallel spins, ends instead in a metal. That lies 18 meV per atom above the lowest state that a search of the orbitals finds, with both on a starting guess that a learned potential had relaxed and DFT hadn't."]}}